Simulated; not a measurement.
{"formula": "Y2Ni3AuGe4", "space_group": "P-4m2", "property": "orbital make-up of the electronic states", "method": {"name": "r²SCAN, with Löwdin's projections of the states", "program": "our DFT code", "known_error": "In our tests on 61 crystals, our DFT code and VASP agreed within 0.05 eV on a centre and 1 point on a share nine times in ten, but another choice of orbitals often changes a share by 10 to 60% of itself, and typically moves a centre by 0.1 eV, or by 0.3 for an early metal's d and 0.7 for a metal's p."}, "notes": ["Our DFT code projects the states on free atoms' orbitals, made orthogonal by Löwdin's method, and our own script averages over energy, so counts and shares are approximate.", "A shell's centre is the mean energy of the middle 80% of its filled states, over all its element's atoms, and its marks are the means around their 10% and 90% points. Its count includes its share of the bonds, so a formally empty shell has one too.", "Energies are from the Fermi level, and states are counted down to −12 eV, or −17 for Y 4d, Ge 4s and Ge 4p. A shell may have gaps between its marks, so its centre is a mean and needn't be a level. Weight in a distant band can pull a mark far out, and the centre too.", "Densities of states are of both spins, and are converged to about 5%, except beside narrow peaks and in dips. Those at the Fermi level are averaged over about 0.1 eV, so beside a steep edge they take in its tail.", "The rest of the states lies in shells that aren't named, such as most elements' outer s, or in no orbital, as between the atoms. Most metals' empty p shells aren't projected on, so their neighbours' counts and shares take in part of that weight.", "The d shell of Y is wide enough to take in part of the neighbours' states, so its weight in the filled states and at the Fermi level can be too high.", "These states are calculated without spin–orbit coupling, which would split Au 5d."], "structure": {"cell": {"a": 4.116, "c": 9.805}, "sites": [["Y", "2g", 0, 0.5, 0.2576], ["Ni", "1a", 0, 0, 0], ["Ni", "2g", 0, 0.5, 0.6167], ["Au", "1b", 0.5, 0.5, 0], ["Ge", "1c", 0.5, 0.5, 0.5], ["Ge", "1d", 0, 0, 0.5], ["Ge", "2g", 0, 0.5, 0.8511]], "relaxed_in": "r²SCAN", "starting_structure": "a calculated one from the Alexandria database"}, "values": {"filled_shells": {"Y 4d": {"electrons_per_atom": 2.2, "centre_eV": -2.82, "lower_mark_eV": -8.4, "upper_mark_eV": -0.4}, "Ni 3d": {"electrons_per_atom": 8.9, "centre_eV": -2.17, "lower_mark_eV": -3.8, "upper_mark_eV": -0.9}, "Au 5d": {"electrons_per_atom": 9.5, "centre_eV": -5.64, "lower_mark_eV": -6.7, "upper_mark_eV": -3.4}, "Ge 4s": {"electrons_per_atom": 1.4, "centre_eV": -9.3, "lower_mark_eV": -11.3, "upper_mark_eV": -4.1}, "Ge 4p": {"electrons_per_atom": 3.1, "centre_eV": -3.67, "lower_mark_eV": -7.0, "upper_mark_eV": -0.9}}, "states_at_the_fermi_level_per_eV_per_atom": 0.42, "mean_states_per_eV_per_atom_in_ranges_from_the_fermi_level": {"−1.5 to 0 eV": 0.74, "−0.3 to 0 eV": 0.48, "0 to 0.3 eV": 0.38, "0 to 1.5 eV": 0.33}, "shares_at_the_fermi_level_percent": {"Ni 3d": 37, "Ge 4p": 26, "Y 4d": 23, "Ge 4s": 5, "Au 5d": 3, "the rest": 6}, "states_at_the_fermi_level_per_eV_per_atom_of_its_element": {"Y 4d": 0.5, "Ni 3d": 0.52, "Au 5d": 0.13, "Ge 4s": 0.048, "Ge 4p": 0.27}}, "ground_state": {"method": "r²SCAN", "program": "our DFT code", "energy_above_hull_meV_per_atom": 19, "magnetic_order": "none"}, "notes_on_the_results": {"notes": ["Within 1.5 eV of the Fermi level the density of states, per eV and atom and averaged over about 0.1 eV, is highest (1.23) at the lower end of that range. Within 1.5 eV of the Fermi level it is lowest (0.19) at the upper end of that range."]}, "run_times": {"this_property": ["Our DFT code, r²SCAN single point with density of states (10 atoms, 324 k-points, 1,792-point k-mesh for the density of states): 36 s on 16 vCPUs (AMD EPYC)."]}}